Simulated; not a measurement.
{"material": "amorphous SiO₂/largely crystalline HfO₂ with an oxide layer of 75% Sr and 25% Ta", "family": "dipole layers between amorphous silica and largely crystalline hafnia", "design": {"dopant": "Sr", "codopant": "Ta", "share": 25}, "added_cations_1e14_per_cm2": {"Sr": 5.44, "Ta": 1.81}, "method": "Learned potentials made this structure. NEP89 quenched the two films, and PET-MAD relaxed them, and then, with every mass set to 25 u, melted the middle of the stack at 5000 K, held it at 3200 K for 4.5 ps, cooled it to 1400 K in 9 ps and then to 100 K, and relaxed it. r²SCAN at 500 eV (PAW, Γ point, dipole correction) then relaxed it for up to 12 steps, towards 0.12 eV/Å. Atoms tagged 0 stayed where the potentials put them, and those tagged 2 moved as one body. The undoped stacks' and crystalline oxides' values were calculated beforehand in the DFT code, with the same PAW files. A threshold shift is the vacuum step of a blank, which is the same stack with a layer of HfO₂, less this stack's.", "check_against_measurements": "This method missed its check: for six elements, differences between mean shifts were 0.32 V off, where 0.25 was allowed and predicting no change gives 0.44. That supports a large change's direction, and not its size. The other quantities are unchecked. Measured with Sr alone, in other stacks: the most negative of five caps of unknown dose (Kirsch et al., Applied Physics Letters, 2008), whose shifts were 0.25 to 0.6 V in size (Sivasubramani et al., VLSI Symposium 2007).", "limits": "There is no silicon channel, gate metal or fixed charge, and the layer was put at the interface by hand. The potentials have no explicit long-range electrostatics. PET-MAD's energies favour large dipoles more than r²SCAN's do, so it probably exaggerates differences between layers. The slab's free faces can set its gap. The melt's height is fixed by an assumed volume for each oxide, which the added thickness mostly repeats.", "note": "This is one small glass. Its step scatters from glass to glass by 0.6 to 1.2 V, depending on the layer, so only the mean of many is a prediction. A state's shares are as the DFT code divides it among the atoms, and another division would give other shares.", "zero_of_the_shifts": "The blank only adds HfO₂ to HfO₂, which should shift nothing, yet its vacuum step lies 0.26 ± 0.05 V from that of the stack with no layer, for an unknown cause. So the zero of these shifts is unsure by about that much, and those from the blank were mostly more negative than the measured ones.", "threshold_shift_of_all_cells_V": {"mean": -0.908, "standard_error": 0.078, "cells": 128, "mean_from_the_stack_with_no_layer": -0.643}, "r2SCAN": {"vacuum_step_hafnia_less_silica_eV": -0.089, "slab_gap_eV": 3.849, "highest_filled_state_shares": {"O": 0.89, "Si": 0.0, "Hf": 0.01, "Ta": 0.0, "Sr": 0.1}, "lowest_empty_state_shares": {"O": 0.6, "Si": 0.1, "Hf": 0.11, "Ta": 0.05, "Sr": 0.15}, "threshold_shift_V": -0.365, "largest_force_left_eV_per_angstrom": 0.088, "dopants": {"Sr": {"effective_coordination_number": 4.54, "oxygen_bond_angstrom": 2.467, "share_of_its_oxygens_on_Si": 0.59, "share_of_its_oxygens_on_Hf": 0.27}, "Ta": {"effective_coordination_number": 4.65, "oxygen_bond_angstrom": 1.919, "share_of_its_oxygens_on_Si": 0.0, "share_of_its_oxygens_on_Hf": 0.8}}, "Si_O_Si_bridges": 44, "oxygens_on_one_Si": 8, "O_O_bonds": 0}, "structure_from_the_learned_potentials": {"cell_angstrom": [10.5, 10.5, 30.0], "elements": "O O Si Si Si O O O Si O O Si O O Si O Si O Si Si O O O O O Si O Si O O O O Si O Si Si O O Si O O O O Si O O O O O O Si O O Si O O O O O O Si O Si O Si Si O O O Si Si O O O O O O O Hf O O Hf O Hf O Hf Hf O Hf O Hf Hf O O Hf O O O Hf O O O O O O Hf O O Hf O O Hf O O Hf O Hf O Hf O Hf Hf Hf O Hf O Hf O O O Hf O O O O O O O O O Hf O O Hf Ta O Ta O O Sr Sr O O O O O Sr O O O Sr Sr Sr", "tags": "1110001110011001101110100001111000000010001001111010111100111110101110002211112111212211122112112221222112211121111121111221221112121211221111121111111111111111111", "positions_angstrom": [[5.138, 6.344, 10.231], [10.137, 1.514, 9.367], [0.682, 6.62, 11.29], [5.177, 0.056, 7.141], [10.236, 8.836, 7.527], [8.065, 0.122, 8.84], [4.917, 0.778, 14.03], [2.495, 9.785, 10.131], [4.391, 7.061, 14.478], [1.141, 4.42, 7.921], [4.697, 5.555, 5.961], [3.792, 10.054, 14.085], [4.684, 8.671, 14.107], [2.021, 5.082, 5.556], [1.091, 3.98, 6.354], [1.378, 8.045, 11.687], [5.203, 7.085, 11.67], [6.965, 6.523, 7.104], [9.454, 0.04, 9.65], [4.764, 4.88, 9.719], [1.09, 6.322, 9.716], [5.476, 10.496, 8.704], [7.986, 6.715, 9.504], [4.266, 1.364, 6.742], [8.49, 2.088, 7.112], [3.159, 6.142, 6.086], [2.283, 10.496, 5.771], [5.646, 0.777, 10.152], [1.176, 5.473, 12.242], [1.632, 1.644, 10.927], [5.088, 3.963, 11.022], [9.384, 10.019, 6.731], [2.674, 8.983, 6.284], [4.204, 9.258, 6.862], [2.622, 1.268, 6.754], [8.585, 3.684, 6.768], [8.774, 4.814, 7.948], [2.877, 6.382, 7.674], [2.64, 0.862, 9.859], [6.706, 0.15, 6.535], [2.934, 7.616, 5.402], [1.292, 8.655, 7.116], [2.933, 6.726, 15.035], [8.154, 0.487, 7.262], [1.854, 2.555, 6.176], [9.64, 0.203, 11.282], [3.155, 4.64, 9.622], [5.517, 6.612, 15.53], [6.671, 2.138, 10.343], [9.471, 7.399, 7.334], [5.355, 2.385, 14.219], [7.084, 4.106, 6.177], [7.575, 4.68, 11.374], [10.468, 1.698, 10.965], [6.06, 10.284, 11.286], [4.718, 6.315, 13.012], [10.009, 3.853, 5.921], [5.543, 4.683, 8.324], [4.111, 8.229, 11.417], [9.495, 6.605, 11.568], [7.967, 6.287, 11.05], [6.479, 2.726, 12.971], [2.697, 8.983, 11.514], [2.164, 1.002, 8.314], [6.54, 3.337, 11.446], [2.068, 5.464, 8.737], [2.697, 10.089, 15.226], [4.099, 1.446, 10.257], [2.867, 10.077, 12.704], [8.352, 6.4, 7.967], [6.032, 5.204, 6.851], [10.206, 9.215, 9.108], [9.485, 3.269, 22.953], [1.979, 10.129, 22.334], [10.176, 1.778, 21.177], [7.022, 10.022, 15.65], [8.002, 7.076, 16.19], [4.785, 4.767, 17.375], [3.422, 8.53, 22.783], [10.145, 6.591, 19.03], [7.75, 4.438, 20.927], [9.116, 8.44, 19.214], [10.064, 8.613, 24.598], [5.92, 3.443, 21.526], [2.01, 1.534, 24.259], [3.191, 1.493, 22.596], [6.375, 6.31, 17.264], [5.015, 5.613, 21.4], [6.013, 3.092, 17.608], [4.239, 3.311, 22.749], [8.796, 1.35, 22.748], [0.758, 0.119, 20.578], [2.288, 1.638, 20.78], [6.92, 4.685, 23.493], [5.987, 0.007, 21.689], [7.551, 9.182, 18.0], [9.876, 6.963, 22.712], [7.322, 7.676, 24.524], [6.047, 6.549, 23.572], [4.622, 9.059, 17.291], [9.99, 10.104, 22.458], [1.614, 3.485, 22.459], [2.091, 8.581, 24.413], [7.173, 1.856, 21.73], [6.105, 2.567, 15.653], [0.736, 6.856, 24.173], [1.833, 6.745, 22.474], [4.869, 1.558, 21.156], [6.294, 7.493, 20.582], [2.477, 5.05, 20.75], [2.002, 4.96, 24.482], [2.784, 1.585, 18.315], [0.783, 1.569, 18.938], [4.81, 1.421, 17.906], [6.089, 10.354, 17.376], [2.384, 10.057, 18.911], [8.829, 5.173, 22.714], [3.116, 8.036, 20.892], [0.994, 3.272, 20.39], [2.267, 1.948, 16.573], [1.22, 6.755, 20.393], [3.133, 5.106, 22.774], [0.622, 3.318, 24.153], [7.409, 1.658, 18.213], [8.492, 8.472, 23.119], [10.006, 1.352, 24.441], [3.717, 8.594, 19.038], [10.341, 4.995, 20.919], [7.846, 8.864, 20.882], [7.489, 10.266, 23.117], [3.96, 5.11, 19.334], [10.026, 5.143, 24.494], [2.496, 6.863, 18.698], [5.506, 8.321, 22.336], [7.502, 6.769, 22.117], [5.405, 9.379, 19.973], [4.052, 6.696, 23.834], [4.417, 10.453, 23.021], [2.55, 3.603, 18.803], [0.371, 8.593, 20.374], [8.799, 5.068, 19.363], [5.372, 3.676, 19.598], [7.431, 4.621, 17.73], [0.798, 10.202, 24.047], [8.57, 8.85, 16.113], [1.067, 3.435, 14.315], [9.366, 1.557, 18.281], [9.602, 1.104, 16.569], [9.45, 10.49, 19.375], [9.797, 4.528, 13.442], [2.593, 3.617, 12.291], [6.869, 7.274, 11.831], [10.037, 8.745, 17.321], [5.133, 6.851, 18.924], [4.101, 3.331, 14.081], [9.79, 3.443, 18.743], [7.351, 9.936, 13.125], [9.415, 9.17, 14.524], [7.638, 6.825, 19.136], [9.975, 2.8, 11.932], [0.821, 1.16, 14.857], [1.76, 8.29, 16.412], [2.664, 4.232, 15.849]]}, "structure_after_r2SCAN": {"cell_angstrom": [10.5, 10.5, 30.0], "elements": "O O Si Si Si O O O Si O O Si O O Si O Si O Si Si O O O O O Si O Si O O O O Si O Si Si O O Si O O O O Si O O O O O O Si O O Si O O O O O O Si O Si O Si Si O O O Si Si O O O O O O O Hf O O Hf O Hf O Hf Hf O Hf O Hf Hf O O Hf O O O Hf O O O O O O Hf O O Hf O O Hf O O Hf O Hf O Hf O Hf Hf Hf O Hf O Hf O O O Hf O O O O O O O O O Hf O O Hf Ta O Ta O O Sr Sr O O O O O Sr O O O Sr Sr Sr", "tags": "1110001110011001101110100001111000000010001001111010111100111110101110002211112111212211122112112221222112211121111121111221221112121211221111121111111111111111111", "positions_angstrom": [[5.252, 6.359, 10.154], [10.16, 1.524, 9.352], [0.796, 6.602, 11.33], [5.177, 0.056, 7.141], [10.236, 8.836, 7.527], [8.065, 0.122, 8.84], [5.327, 0.628, 13.98], [2.559, 9.796, 10.195], [4.877, 6.884, 14.379], [1.141, 4.42, 7.921], [4.697, 5.555, 5.961], [4.221, 9.893, 14.064], [5.122, 8.51, 13.972], [2.021, 5.082, 5.556], [1.091, 3.98, 6.354], [1.525, 8.016, 11.738], [5.36, 7.086, 11.591], [6.965, 6.523, 7.104], [9.467, 0.056, 9.632], [4.798, 4.896, 9.72], [1.128, 6.328, 9.733], [5.476, 10.496, 8.704], [8.09, 6.756, 9.5], [4.266, 1.364, 6.742], [8.49, 2.088, 7.112], [3.159, 6.142, 6.086], [2.283, 10.496, 5.771], [5.689, 0.811, 10.125], [1.311, 5.441, 12.257], [1.649, 1.639, 10.938], [5.171, 3.966, 10.995], [9.384, 10.019, 6.731], [2.674, 8.983, 6.284], [4.204, 9.258, 6.862], [2.622, 1.268, 6.754], [8.585, 3.684, 6.768], [8.774, 4.814, 7.948], [2.877, 6.382, 7.674], [2.665, 0.865, 9.867], [6.706, 0.15, 6.535], [2.934, 7.616, 5.402], [1.292, 8.655, 7.116], [3.478, 6.525, 15.045], [8.154, 0.487, 7.262], [1.854, 2.555, 6.176], [9.646, 0.224, 11.263], [3.184, 4.671, 9.629], [6.134, 6.403, 15.25], [6.701, 2.181, 10.162], [9.471, 7.399, 7.334], [5.702, 2.266, 14.094], [7.084, 4.106, 6.177], [7.665, 4.689, 11.253], [10.484, 1.721, 10.956], [6.162, 10.361, 11.273], [4.945, 6.186, 12.868], [10.009, 3.853, 5.921], [5.543, 4.683, 8.324], [4.235, 8.2, 11.374], [9.614, 6.588, 11.582], [8.102, 6.28, 11.03], [6.704, 2.648, 12.787], [2.837, 8.964, 11.551], [2.164, 1.002, 8.314], [6.659, 3.34, 11.318], [2.068, 5.464, 8.737], [3.229, 9.861, 15.288], [4.125, 1.465, 10.248], [3.13, 9.999, 12.783], [8.352, 6.4, 7.967], [6.032, 5.204, 6.851], [10.206, 9.215, 9.108], [10.287, 3.071, 22.758], [2.781, 9.931, 22.139], [10.966, 1.592, 20.995], [7.577, 10.014, 15.6], [8.54, 7.184, 15.959], [5.445, 4.622, 17.174], [4.223, 8.332, 22.587], [10.897, 6.374, 18.817], [8.519, 4.252, 20.686], [9.86, 8.246, 19.019], [10.865, 8.415, 24.402], [6.71, 3.24, 21.317], [2.811, 1.336, 24.064], [3.992, 1.295, 22.401], [7.028, 6.225, 17.009], [5.821, 5.428, 21.251], [6.699, 2.976, 17.384], [5.04, 3.113, 22.553], [9.598, 1.152, 22.553], [1.54, -0.088, 20.406], [3.073, 1.44, 20.571], [7.722, 4.487, 23.298], [6.8, -0.199, 21.498], [8.331, 9.151, 17.901], [10.678, 6.765, 22.516], [8.124, 7.478, 24.329], [6.849, 6.351, 23.377], [5.396, 8.758, 17.119], [10.792, 9.906, 22.262], [2.416, 3.287, 22.264], [2.892, 8.383, 24.217], [7.972, 1.669, 21.546], [6.615, 2.522, 15.414], [1.538, 6.658, 23.977], [2.635, 6.547, 22.279], [5.677, 1.353, 20.947], [7.063, 7.272, 20.401], [3.249, 4.846, 20.559], [2.804, 4.762, 24.287], [3.458, 1.385, 18.082], [1.49, 1.379, 18.764], [5.488, 1.291, 17.688], [6.729, 10.17, 17.383], [3.118, 9.842, 18.711], [9.631, 4.975, 22.518], [3.932, 7.824, 20.713], [1.764, 3.072, 20.219], [2.856, 1.767, 16.376], [1.948, 6.527, 20.223], [3.935, 4.908, 22.578], [1.423, 3.12, 23.958], [8.109, 1.589, 18.079], [9.294, 8.274, 22.924], [10.807, 1.154, 24.246], [4.457, 8.38, 18.872], [11.097, 4.795, 20.706], [8.587, 8.679, 20.702], [8.291, 10.068, 22.922], [4.695, 4.92, 19.121], [10.828, 4.945, 24.298], [3.23, 6.653, 18.535], [6.308, 8.123, 22.14], [8.306, 6.571, 21.915], [6.171, 9.219, 19.728], [4.853, 6.498, 23.639], [5.219, 10.256, 22.825], [3.266, 3.404, 18.588], [1.146, 8.38, 20.164], [9.52, 4.875, 19.102], [6.127, 3.516, 19.389], [8.126, 4.538, 17.408], [1.599, 10.004, 23.852], [9.22, 8.944, 15.954], [1.382, 3.292, 14.268], [10.039, 1.319, 18.162], [10.186, 0.666, 16.482], [10.19, 10.303, 19.291], [10.053, 4.43, 13.568], [2.811, 3.604, 12.28], [7.015, 7.304, 11.77], [10.694, 8.54, 17.137], [5.874, 6.649, 18.763], [4.391, 3.139, 13.999], [10.47, 3.231, 18.485], [7.602, 9.851, 13.025], [9.938, 9.295, 14.313], [8.383, 6.674, 18.901], [9.961, 2.843, 11.88], [1.357, 0.933, 14.701], [2.384, 8.044, 16.468], [3.087, 4.076, 15.813]]}, "run_times": ["melt and quench of 2 cells with the learned potential PET-MAD, 64 runs (163 atoms): 2,571 to 5,003 s each on 4 vCPUs (AMD EPYC, Intel Xeon).", "r²SCAN relaxation, 128 runs (163 atoms): 130 to 856 s each on 16 vCPUs (AMD EPYC, Intel Xeon).", "HSE06 single point, 4 runs (163 atoms): 419 to 709 s each on 16 vCPUs (AMD EPYC, Intel Xeon)."]}